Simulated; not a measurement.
{"formula": "Sr2Bi", "space_group": "I4/mmm", "property": "Seebeck coefficient against doping and temperature", "of": {"carriers": "electrons"}, "method": {"name": "Boltzmann equation at a constant relaxation time, on r²SCAN's bands with spin–orbit coupling and without rVV10", "program": "The DFT code and BoltzTraP2 26.3.1", "known_error": "In our tests on six undoped semimetals at 300 K, it had the wrong sign in four, and missed the measured coefficients by 9 to 177 μV/K. In later tests with the DFT code on ScAs and WSi₂, whose bands overlap by over 1 eV, it had the right signs, and missed their small coefficients by up to 7 μV/K. In our tests on 18 doped crystals with gaps under 1 eV in r²SCAN, it missed 76 measured coefficients by 24 μV/K in the median, and nine in ten by under 100."}, "notes": ["BoltzTraP2 interpolated the bands from 309 k-points that symmetry leaves distinct, and misses further points near the edges by about 2 meV.", "Each mass is that of one parabolic band with as many electrons and the same conductivity or Seebeck coefficient. Those are of the electrons alone, and count the undoped crystal's own among them.", "While one sign of carrier conducts, the coefficient depends on how the relaxation time changes with energy, and not on its length. The second set of values has scattering in proportion to the density of states, which in doped crystals missed measurements by more, nearly always falling short, and sometimes had the wrong sign. Among undoped semimetals it had the measured sign in CoSi, NbP, NbAs, TaAs and ScAs, but on r²SCAN's bands not in Fe₂VAl.", "Doping only moves the Fermi level in the static crystal's bands, which is crude at 10²¹ per cm³. Phonon drag and polarons are left out, and whether the crystal can be so doped or so heated isn't calculated."], "caution": "Some of these results are doubtful; see the notes after them.", "structure": {"cell": {"a": 5.083, "c": 17.989}, "sites": [["Sr", "4c", 0, 0.5, 0], ["Sr", "4e", 0, 0, 0.1771], ["Bi", "4e", 0, 0, 0.3646]], "relaxed_in": "r²SCAN+rVV10", "starting_structure": "a calculated one from the Materials Project"}, "values": {"net_doping_per_cm3": [1e+18, 1e+19, 1e+20, 1e+21], "seebeck_coefficient_microvolt_per_K": {"300 K": [9, 8, -8, -19], "600 K": [2, 1, -6, -42], "900 K": [-12, -13, -18, -58]}, "seebeck_coefficient_with_scattering_by_density_of_states_microvolt_per_K": {"300 K": [-2, -4, -20, -31], "600 K": [-44, -45, -54, -43], "900 K": [-55, -56, -59, -47]}, "seebeck_coefficient_by_axis_microvolt_per_K": {"a": {"300 K": [7, 5, -11, -19], "600 K": [-1, -2, -9, -40], "900 K": [-14, -14, -19, -54]}, "c": {"300 K": [42, 42, 44, 10], "600 K": [60, 60, 62, -111], "900 K": [19, 18, 12, -147]}}, "conductivity_over_relaxation_time_1e18_per_ohm_m_s": {"300 K": [17, 17, 17, 28], "600 K": [21, 21, 21, 30], "900 K": [25, 25, 25, 33]}, "conductivity_over_relaxation_time_by_axis_1e18_per_ohm_m_s": {"a": {"300 K": [23, 23, 24, 42], "600 K": [30, 30, 31, 44], "900 K": [35, 35, 36, 47]}, "c": {"300 K": [3.2, 3.2, 3.0, 0.67], "600 K": [3.2, 3.2, 3.0, 2.0], "900 K": [3.4, 3.4, 3.3, 3.9]}}, "undoped_seebeck_coefficient_microvolt_per_K": {"300 K": 10, "600 K": 2, "900 K": -12}, "undoped_seebeck_coefficient_with_scattering_by_density_of_states_microvolt_per_K": {"300 K": -2, "600 K": -44, "900 K": -55}, "undoped_seebeck_coefficient_by_axis_microvolt_per_K": {"a": {"300 K": 7, "600 K": -1, "900 K": -14}, "c": {"300 K": 42, "600 K": 60, "900 K": 19}}, "undoped_conductivity_over_relaxation_time_1e18_per_ohm_m_s": {"300 K": 17, "600 K": 21, "900 K": 25}, "undoped_conductivity_over_relaxation_time_by_axis_1e18_per_ohm_m_s": {"a": {"300 K": 23, "600 K": 30, "900 K": 35}, "c": {"300 K": 3.2, "600 K": 3.2, "900 K": 3.4}}, "undoped_carriers_of_each_sign_per_cm3": {"300 K": 1.4e+20, "600 K": 2.7e+20, "900 K": 3.9e+20}, "fermi_level_above_the_conduction_band_bottom_eV": {"300 K": [0.05, 0.05, 0.06, 0.2], "600 K": [0.05, 0.05, 0.07, 0.21], "900 K": [0.06, 0.06, 0.07, 0.22]}, "conductivity_mass_in_electron_masses": {"300 K": [0.52, 0.52, 0.56, 1.0], "600 K": [0.73, 0.73, 0.75, 0.99], "900 K": [0.85, 0.85, 0.87, 1.0]}, "seebeck_mass_in_electron_masses": {"300 K": [1.6, 1.6, 1.6, 0.68], "600 K": [1.3, 1.3, 1.3, 0.93], "900 K": [1.1, 1.1, 1.1, 1.0]}, "highest_power_factor_over_relaxation_time_1e10_W_per_m_K2_s": {"300 K": 2.3, "600 K": 5.2, "900 K": 11}, "doping_at_that_power_factor_per_cm3": {"300 K": 5e+20, "600 K": 1e+21, "900 K": 1e+21}, "seebeck_coefficient_at_that_power_factor_microvolt_per_K": {"300 K": -34, "600 K": -42, "900 K": -58}, "overlap_of_these_bands_eV": 0.09}, "ground_state": {"method": "r²SCAN+rVV10", "program": "dft", "energy_above_hull_meV_per_atom": 25, "magnetic_order": "none"}, "notes_on_the_results": {"notes": ["The undoped crystal's own electrons and holes change the coefficient by 10 μV/K or more up to 10²⁰ per cm³ at 300 K, up to 10²¹ at 600 K and up to 10²¹ at 900 K, and the second set's often at heavier doping and lower temperature too. Those values, of which some even have their sign reversed, hang on the overlap, and on giving electrons and holes the same relaxation time. r²SCAN can close a real gap. HSE06 gives these bands no gap.", "The bands have an overlap of 0.09 eV, against an overlap of 0.10 eV without spin–orbit coupling. A narrow gap or an overlap can change much with the method, and these results with it.", "Within 0.3 eV of their bottom, the conduction bands have minima at a point near k = (0.42, 0.42, 0) (4 valleys) and at the zone-boundary point k = (0.5, 0.5, 0) (2 valleys, 0.25 eV higher). Here k is in the reciprocal axes of the conventional cell. Valleys with a barrier of under 15 meV between them count as one.", "If the real crystal has a gap, even HSE06 may leave it too narrow or closed, since the structure was relaxed without one, which can move the bonds that set it.", "The undoped values hang on the overlap, and the coefficient above all on the assumption that electrons and holes have the same relaxation time. At 300 and 600 K the two sets disagree even in its sign, so the bands alone don't settle it.", "The values without an axis are for grains of all orientations side by side. It can conduct under 5% as well along c as it does at best, so the coefficient there is of little use, and a few carriers of the other sign can set it.", "The highest power factor is sought among the dopings of 10¹⁷ to 10²¹ per cm³ that give the coefficient the carriers' own sign, and leave the Fermi level within 0.5 eV of the overlap. At 600 and 900 K it is still rising at one of those limits. At 300, 600 and 900 K its coefficient is under 100 μV/K in size, so the carriers' own conduction of heat would leave a poor thermoelectric."]}, "run_times": {"this_property": ["r²SCAN single point, 2 runs (6 atoms): 5 s (75 k-points) and 11 s (392 k-points) on 4 vCPUs (AMD EPYC).", "r²SCAN single point with band energies, 3 runs (6 atoms, 243 k-points): from 14 s (bands at 45 k-points) to 17 s (bands at 111 k-points) on 4 vCPUs (AMD EPYC), summing to 45 s.", "r²SCAN single point with band energies (6 atoms, 243 k-points, bands at 280 k-points): 11 s on 16 vCPUs (AMD EPYC).", "r²SCAN+SOC single point with band energies, 4 runs (6 atoms, 243 k-points): from 12 s (bands at 30 k-points) to 30 s (bands at 125 k-points) on 16 vCPUs (AMD EPYC), summing to 88 s.", "BoltzTraP2, band interpolation and Boltzmann transport (6 atoms, 6 bands, 309 irreducible k-points): 7 s on 4 vCPUs (AMD EPYC).", "BoltzTraP2, band interpolation and search for valleys (6 atoms, 6 bands, 309 irreducible k-points): 6 s on 4 vCPUs (AMD EPYC).", "Together these used 31 vCPU-minutes."]}}